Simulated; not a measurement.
{"formula": "Cs2RbRuO4", "space_group": "C2", "property": "magnetic ground state among collinear orders", "method": {"name": "r²SCAN", "program": "dft", "known_error": "On insulators without a U in our tests, it told rightly whether a magnet has a net moment or is an antiferromagnet in 124 of 135, missed measured ordered moments by 0.4 μB on average, and gave an order to 9 of 22 that really have none. Its competing phases and elements may have used any of our builds. Put on one zero, their energies agreed within 0.13 meV per atom in nine of ten, but about one magnetic run in fifty ended in another state."}, "notes": ["The moments are spins alone, and a site's is that within a sphere whose radius is about 0.4 of its atom's shortest bond. That holds only a third to three quarters of a 4d or 5d ion's spin.", "A label such as O2 counts that element's sites, in the structure's order."], "caution": "Some of these results are doubtful; see the notes after them.", "values": {"magnetic_order": "antiferromagnetic", "kind_of_order_is_decided_in_this_method": true, "net_moment_μB_per_formula_unit": 0.0, "site_moments_μB": {"Ru": [0.47, -0.47], "O2": [0.07, -0.07], "O1": [0.08, -0.08]}, "list_of_orders": [{"order": "the ground state's order (spins opposed in half of the Ru–Ru pairs at 6.24 Å and all at 6.90 Å)", "energy_meV_per_magnetic_atom": -0.9}, {"order": "spins opposed in half of the Ru–Ru pairs at 6.24 Å and half at 6.90 Å", "energy_meV_per_magnetic_atom": -0.7}, {"order": "spins opposed in all of the Ru–Ru pairs at 6.24 Å and none at 6.90 Å", "energy_meV_per_magnetic_atom": -0.3}, {"order": "parallel spins", "energy_meV_per_magnetic_atom": 0}]}, "structure": {"cell": {"a": 9.046, "b": 7.644, "c": 6.973, "beta": 130.34}, "sites": [["Cs", "2a", 0, 0, 0], ["Cs", "2b", 0, 0.7244, 0.5], ["Rb", "2a", 0, 0.5018, 0], ["Ru", "2b", 0, 0.2119, 0.5], ["O", "4c", 0.1454, 0.3101, 0.8132], ["O", "4c", 0.185, 0.096, 0.5179]], "relaxed_in": "r²SCAN", "starting_structure": "a calculated one from the Alexandria database"}, "ground_state": {"method": "r²SCAN", "program": "dft", "energy_above_hull_meV_per_atom": 39}, "notes_on_the_results": {"notes": ["By their coarse meshes of k-points, the list's energies can be several meV off.", "The crystal's relaxation began in space group I-4 with 8 atoms in the primitive cell, and didn't keep that symmetry.", "Spins are opposed in all of the Ru–Ru pairs at 5.92 Å and in none at 6.55 Å. With its spins parallel, the net moment is 1.00 μB per formula unit, which counts the spin outside the spheres too.", "This is the lowest state found from nine collinear starts. The list's distances and energies, per Ru, are from rougher runs with fewer k-points, on the structure to which parallel spins first relaxed. With the two compared states relaxed and with the full k-points, this state lies 1.2 meV per Ru below parallel spins. The list leaves out the state without moments, which lies at +289.", "Parallel spins gain 13.7 meV per Ru by a distortion that changes the crystal's symmetry, to which an opposed order led, and the comparison allows for that.", "Without a U, the gap in r²SCAN of a compound with moments on an open d shell can be several times too narrow.", "The ground state leaves out spin–orbit coupling, which is strong on Ru, and can change or remove the moments, and with them the order and any gap."]}}